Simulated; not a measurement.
{"formula": "MgZnSe2", "space_group": "Pna2_1", "property": "point defect", "of": {"defect": "interstitial Mg"}, "method": {"name": "HSE06 supercell at one k-point, with the atoms held where r²SCAN+rVV10 left them after a search in PBEsol, and corrected for its size", "program": "VASP 6.6.1, with our DFT code for the band gap and the permittivities, and pydefect 0.10.1 for the correction"}, "notes": ["Charges from +2 to 0 were calculated, in a supercell of 48 atoms whose images lie 9.7 Å apart. There, at one mean-value k-point, away from Γ, VASP relaxed seven defect structures with PBEsol, and then, with r²SCAN+rVV10, the best at each charge that the defect held. A relaxation stops, often at its first step in the second functional, once it is predicted to gain under 4 meV more in the first or 8 meV in the second, and that gain is counted. One that runs out of steps may have up to 50 meV left. The size correction (after Kumagai and Oba) uses a static permittivity of 7.7 to 8.1 by axis.", "Only its likeliest places were calculated, so a lower one may have been missed. Only the nearest neighbours are listed, so longer bonds may be left out.", "The remaining notes are on the crystal's structure and ground state.", "The gap in r²SCAN+rVV10 is typically 20 to 30% too narrow, by our tests."], "caution": "Some of these results are doubtful; see the notes after them.", "structure": {"cell": {"a": 7.081, "b": 8.201, "c": 6.677}, "sites": [["Mg", "4a", 0.0867, 0.1235, 0], ["Zn", "4a", 0.0802, 0.6258, 0.0021], ["Se", "4a", 0.0743, 0.6182, 0.3691], ["Se", "4a", 0.0912, 0.1324, 0.3847]], "relaxed_in": "r²SCAN+rVV10", "starting_structure": "a calculated one from the Alexandria database"}, "values": {"host_band_gap_eV": 3.12, "stable_charges": null, "transition_levels": [{"charges": "+2/+1", "above_valence_band_eV": null, "below_conduction_band_eV": null}, {"charges": "+1/0", "above_valence_band_eV": null, "below_conduction_band_eV": null}]}, "ground_state": {"method": "r²SCAN+rVV10", "program": "our DFT code", "energy_above_hull_meV_per_atom": 24, "magnetic_order": "none"}, "notes_on_the_results": {"notes": ["VASP then ran HSE06 on four of the defect's structures and on the perfect cell, with the atoms held. Those are the states that were stable in r²SCAN or might become so, and the hybrid hasn't tested any other charge. The valence-band top is the perfect cell's highest level, moved by r²SCAN's step from its k-point to the true top, and the gap of 3.1 eV is HSE06's by our DFT code.", "As the Fermi level rises through the gap, the defect's charge seems to go from +2 to +1, then 0. (+2/+1) isn't settled: at a charge of +1, the study in r²SCAN, with self-interaction taken out, traps its electron, and the hybrid binds it less than that study does, and by under 0.6 eV if at all, on a structure from that study. (+1/0) isn't settled: at a charge of +1, the study in r²SCAN, with self-interaction taken out, traps its electron, and the hybrid binds it less than that study does, and by under 0.6 eV if at all, on a structure from that study. It isn't known whether the defect can turn negative.", "Counting from the valence-band top, the study from r²SCAN+rVV10's energies, in the same gap, has (+2/+1) at 2.74 eV; (+1/0) not settled. That study's energy at a charge of +1 isn't plain r²SCAN's, whose self-interaction tends to spread a carrier. The trapped electron's energy is taken from its orbital, as calculated in the same structure without that carrier. Not all of that study's levels are settled.", "At a charge of +2, it has 6 Se at 2.67 to 2.93 Å, 1 Zn at 2.84 Å and 2 Mg at 2.92 to 2.99 Å.", "With self-interaction taken out, the study in r²SCAN traps an electron 0.38 eV from the conduction-band bottom, at a charge of +1. Methods can differ by half an eV or more on such a carrier, even on one structure.", "These further numbers aren't settled. A state at a charge of +1 isn't counted, since a carrier is bound less than in r²SCAN with its self-interaction taken out. If it is counted, then by HSE06's own states, at +2, +1 and 0, (+2/+1) lies 0.27 eV below the conduction-band bottom, and (+1/0) lies 0.04 eV inside the conduction band.", "HSE06 often makes so wide a gap too narrow, by a few tenths of an eV or, in the widest, by over 2 eV, so levels may lie further from one edge or both than is given, and one just inside the true gap may be missed."], "on_the_method": {"known_error": "This sort of defect wasn't checked systematically, but donors' levels deeper than 0.1 eV were 0.3 eV from measured ones on average, and anion vacancies' 0.5 eV."}}, "run_times": {"this_property": ["Our DFT code, r²SCAN single point, 2 runs (16 atoms): 19 s (36 k-points) and 34 s (96 k-points) on 4 vCPUs (AMD EPYC).", "Our DFT code, r²SCAN single point with band energies (16 atoms, 36 k-points, bands at 72 k-points): 19 s on 16 vCPUs (AMD EPYC).", "Our DFT code, r²SCAN single point with band energies (16 atoms, 36 k-points, bands at 5 k-points): 22 s on 4 vCPUs (AMD EPYC).", "Our DFT code, HSE06 single point (16 atoms, 36 k-points): 2.2 min on 16 vCPUs (AMD EPYC).", "Our DFT code, r²SCAN single point with band energies (16 atoms, 54 k-points, bands at 4 k-points): 27 s on 4 vCPUs (AMD EPYC).", "Our DFT code, r²SCAN DFPT Γ-point phonons, permittivity and Born charges with their ground state (16 atoms, 48 k-points, further k-points of its own for the field's response): 2.1 min on 16 vCPUs (AMD EPYC).", "pydefect, finite-size charge corrections, 13 runs: 2 to 6 s each on 4 vCPUs, summing to 44 s.", "Its runs, timed or not, include those on the perfect crystal, and the semilocal search for the defect's structures."]}}